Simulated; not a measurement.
{"title": "Solution and diffusion of Br in amorphous Ta₂N", "host": "amorphous Ta₂N", "guest": "Br", "method": "Plane-wave PAW DFT in VASP 6.6.1, as means over periodic cells of 100 to 120 atoms that learned potentials quenched. The learned potential PET-MAD-S 1.6 mapped the guest's sites and hops. r²SCAN chose among them, and relaxed the lowest site and the highest saddle. PBEsol and RPBE are single points on those structures, scaled to their own volumes of the host, and may themselves prefer others. The searches, relaxations and vibrations used 400 eV, the k-point (¼, ¼, ¼), Gaussian smearing of 0.15 eV and, for most elements, cheaper PAW files. The final single points used 500 eV, a shifted 2×2×2 mesh and smearing of 0.1 eV, extrapolated to none, with the files N_GW_new, Br_GW, Ta_pv. Atoms were moved without spin. r²SCAN's final run was repeated from starting moments for the glass alone, and for another structure if that or a rough test of its own gained over 0.01 eV. The lower counts, and the other methods have no spin. r²SCAN favours moments, so a few μB in a cell needn't mean that the real glass is magnetic. The potential's own forces on the glass alone were subtracted from it, and we added weak springs against the glass's rearrangements, which it puts too low. Sites and tops were ranked by DFT's single points, less the potential's estimate of their further relaxation, and it also chose the steps of DFT's relaxations. The highest saddle was converged on DFT's forces, has a negative curvature along its mode, and was relaxed to both sides. The energies of the other sites and tops are r²SCAN's single points at structures that the potential relaxed, and so are too high, and can lie over the converged saddle. The chain's neighbours and jumps are all the potential's, and its sample of places is spread evenly over the potential's ranking.", "lab_check": "This sort of case hasn't been checked against measurements. For H in metallic glasses, the same calculation mostly gave barriers that were too high, by 30 to 80%, and too low a D.", "known_errors": "Six cells with H, O or F were repeated in r²SCAN in four ways: on a 3×3×3 mesh, at 600 eV with more exact PAW files, relaxed on the final settings, and in a second program (our DFT code). The activation energy of diffusion moved by at most 0.08 eV or 6%, and the solution energy by at most 0.03 eV or 14% for H, and 0.11 eV or 3% for O and F. The search can err by more. A harder map, from another seed, changed neither energy in three cells with H. In six with O or F it left the solution energy alone, and changed the activation energy by −7 to +3%, or once by −13% through a fall of the glass's own. In three with Cl it moved the solution energy by −0.9 to +0.2 eV (up to 70%), and the activation energy by −8 to +39%. Relaxing four more sites in DFT gave a lower total energy in 2 of 12 cells with O or F, by 8 and 24% of the activation energy, perhaps through falls of the glass's own. No other guest had these tests. They came before a further search, with the guest in each host atom's place, which a cell names if it had it. Between the cells of one glass, the activation energy of diffusion has a standard deviation of about 15%. The solution energy's is 0.06 eV for H in alloys and 0.2 eV in nitrides and carbides (of a typical 0.4 eV), 0.2 to 0.3 eV for N, O and F (about 10%), 0.3 to 0.4 eV for B, C and Cl (35 to 50%), and 0.2, 0.45 and 0.7 eV for He, S and Ar (about 20%). Br's is 0.7 eV, as large as its typical value. A smaller difference between two hosts may be chance.", "the_host": {"cells": "3 periodic cells with no surface, chosen from four or five for a low energy and no strong Bragg peak, though so small a cell can be partly ordered or demixed. Learned potentials quenched them from the melt (NEP89, under 1 GPa, at about 600 K/ps; PET-MAD-S 1.6 at about 3000 K/ps), with springs to keep hot anions from pairing. The learned PET-MAD-S 1.6 annealed each briefly and kept whichever of 460 or more local disturbances, swaps of unlike atoms among them, lowered it, and r²SCAN relaxed it to about zero stress, in our DFT code, which also gave its density and modulus. Such a glass can still settle further, and a deposited film can be more porous, less pure or crystalline.", "atoms_in_a_cell": {"N": 36, "Ta": 72}, "density_g_cm3": 14.87, "rough_bulk_modulus_GPa": 240.0}, "definitions": "The guest is one added, neutral atom in a cell of fixed size. No atom is taken out, so a slow reaction with the film could end lower. Its solution energy is that of the lowest site found, over the glass and one atom's share of Br₂ gas, in the same method. The activation energy of permeation is that of the highest saddle on the lowest chain of hops found that repeats without end, in whichever direction is easiest, from the same zero, and can be negative. That of diffusion is the difference of the two. Both are for a dilute guest that has found the lowest site, with no pores, surfaces or other guests, and none of the three includes vibrations. A chain restores the glass once in each period, so any easier way that leaves it changed, as by trading places with its atoms, is missed. Sites at which the potential shows that the glass has had a fall of its own aren't used. Where DFT still finds that the glass's moves at the site or the saddle lower it without the guest, that energy counts from the lower glass. The guest's own damage can hide such a fall, and none is taken out of the total energies of the chain and the other places. Vibrations are the guest's own, harmonic, with the host held, and at the saddle the two highest count. All three can be real there, since the unstable mode also moves the host. A zero-point term is to be added to its energy. D can be off by several orders of magnitude, and by most when cold. It's the chain's mean squared jump times the quantum harmonic rate from the lowest site over the highest saddle, with no tunnelling, no other sites filled and no other saddles. Its mean over the cells is geometric. A partial volume comes from the rise in pressure and the host's rough bulk modulus, and so does the estimated change at a relaxed volume, which isn't included in any value. Neighbours are at most 15% farther than the nearest atom, or 28% once each distance is divided by the sum of the two covalent radii. atoms_near gives the x, y and z from the guest, in Å, of the atoms within 3.4 Å. Charges are Bader's.", "means_over_the_cells": {"solution_energy_eV": {"PBEsol": 0.0, "RPBE": 0.64}, "activation_energy_of_permeation_eV": {"r²SCAN": 4.45, "PBEsol": 3.94, "RPBE": 4.54}, "activation_energy_of_diffusion_eV": {"r²SCAN": 4.3, "PBEsol": 3.94, "RPBE": 3.91}, "zero-point_terms_eV": {"r²SCAN": {"solution_energy": 0.02, "activation_energy_of_permeation": 0.02, "activation_energy_of_diffusion": 0.0}}, "log10_of_D_in_m²_per_s": {"25 °C": {"r²SCAN": -79.8, "PBEsol": -73.7, "RPBE": -73.1, "spread": 6.6}, "100 °C": {"r²SCAN": -65.2, "PBEsol": -60.3, "RPBE": -59.9, "spread": 5.3}, "400 °C": {"r²SCAN": -39.3, "PBEsol": -36.6, "RPBE": -36.3, "spread": 2.9}}, "log10_of_the_ideal_gas's_pressure_in_bar_that_half_fills_the_lowest_site": {"25 °C": {"r²SCAN": 15.2, "PBEsol": 10.3, "RPBE": 31.7, "spread": 21.4}, "100 °C": {"r²SCAN": 14.0, "PBEsol": 10.2, "RPBE": 27.3, "spread": 17.1}, "400 °C": {"r²SCAN": 11.9, "PBEsol": 9.7, "RPBE": 19.2, "spread": 9.5}}}, "methods_agree_on_the_sign_of": {"solution_energy": true, "activation_energy_of_permeation": true}, "methods'_spread_as_a_%_of_the_activation_energy_of_diffusion": 9, "by_cell": {"cell 1": {"search": "On the potential, 220 starts, 100 shakes of the lower sites and 696 rough paths gave sites at 88 places over 1 Å apart, and 35 saddles. No saddles were found to join 12 of the paths that were refined, which count by their highest points. Of its 200 minima, 5 weren't used, as the glass there had made a move that, on the potential, also lowers it without the guest. In its further search for the lowest site, 1014 starts had the guest in a host atom's place, and that atom in a hole beside it.", "solution_energy_eV": {"PBEsol": -0.1, "RPBE": 0.6}, "activation_energy_of_permeation_eV": {"r²SCAN": 3.82, "PBEsol": 3.1, "RPBE": 3.99}, "activation_energy_of_diffusion_eV": {"r²SCAN": 3.66, "PBEsol": 3.2, "RPBE": 3.39}, "r²SCAN": {"lowest_site": {"neighbours_Å": "Ta 2.61, Ta 2.63, Ta 2.71, Ta 2.75, Ta 2.76, N 2.89", "charge_e": -0.78, "cell's_moment_μB": {"with_the_guest": 0.0, "glass_alone": 0.0}, "wavenumbers_per_cm": "118, 186, 202", "partial_volume_Å³": 17.6, "estimated_change_at_a_relaxed_volume_eV": -0.23, "host's_largest_move_Å": "N 4.24", "without_the_guest": "the glass relaxes to another state, at +1.14 eV on the searches' settings", "atoms_near": "Ta 2.59 0.22 -0.17; Ta 0.31 -2.54 -0.59; Ta 0.64 -0.07 -2.63; Ta -1.91 1.90 0.53; Ta -2.06 -0.96 -1.56; N -0.47 1.87 2.15; N -2.73 0.19 1.47; N 0.56 2.01 -2.44; N 2.35 1.71 1.42; N -2.96 0.95 -1.31"}, "highest_saddle": {"neighbours_Å": "Ta 2.53, Ta 2.59, Ta 2.61, Ta 2.64, Ta 2.72, Ta 2.78, Ta 2.84", "charge_e": -1.05, "cell's_moment_μB": {"with_the_guest": 0.0, "glass_alone": 0.0}, "wavenumbers_per_cm": "136, 171, 223", "partial_volume_Å³": 15.4, "estimated_change_at_a_relaxed_volume_eV": -0.19, "host's_largest_move_Å": "Ta 1.28", "without_the_guest": "the glass relaxes back", "atoms_near": "Ta 0.47 2.34 -0.85; Ta -2.05 -1.22 -1.01; Ta 2.45 -0.17 0.89; Ta -0.97 -1.82 1.66; Ta 0.69 -2.45 -0.95; Ta 0.13 1.46 2.36; Ta -1.92 2.02 0.56; N 1.35 1.26 -2.69; Ta 0.31 -0.59 -3.26; N 2.95 -1.52 -0.51"}, "total_energies_over_the_lowest_site's_on_the_searches'_settings_eV": {"an_even_sample_of_the_places": [["2 N, 7 Ta", 1.41], ["2 N, 5 Ta", 2.94], ["2 N, 8 Ta", 2.65], ["1 N, 7 Ta", 2.65], ["1 N, 6 Ta", 3.17], ["1 N, 7 Ta", 4.11], ["1 N, 7 Ta", 3.83], ["2 N, 5 Ta", 5.09], ["1 N, 6 Ta", 5.35], ["1 N, 6 Ta", 6.04]], "one_period_of_the_chain": [{"from": "7 Ta", "site_eV": 3.67, "jump_Å": 2.2, "through": "7 Ta", "converged_saddle_eV": 3.83}, {"from": "8 Ta", "site_eV": 2.66, "jump_Å": 0.7, "through": "1 N, 7 Ta", "top_eV": 3.03}, {"from": "2 N, 8 Ta", "site_eV": 2.87, "jump_Å": 2.3, "through": "1 N, 6 Ta", "rough_path's_top_eV": 3.52}, {"from": "1 N, 6 Ta", "site_eV": 3.01, "jump_Å": 0.3, "through": "1 N, 7 Ta", "top_eV": 3.8}, {"from": "2 N, 6 Ta", "site_eV": 1.64, "jump_Å": 2.9, "through": "1 N, 6 Ta", "top_eV": 1.92}, {"from": "3 N, 8 Ta", "site_eV": 1.29, "jump_Å": 0.4, "through": "3 N, 8 Ta", "top_eV": 1.72}, {"from": "4 N, 8 Ta", "site_eV": 1.28, "jump_Å": 2.0, "through": "3 N, 7 Ta", "rough_path's_top_eV": 3.51}, {"from": "4 N, 6 Ta", "site_eV": 2.98, "jump_Å": 3.4, "through": "3 N, 7 Ta", "converged_saddle_eV": 3.6}, {"from": "2 N, 7 Ta", "site_eV": 3.31, "jump_Å": 0.5, "through": "2 N, 6 Ta", "top_eV": 4.02}, {"from": "2 N, 7 Ta", "site_eV": 3.68, "jump_Å": 0.5, "through": "3 N, 6 Ta", "top_eV": 3.66}, {"from": "3 N, 6 Ta", "site_eV": 2.96, "jump_Å": 3.3, "through": "2 N, 5 Ta", "top_eV": 4.07}, {"from": "3 N, 8 Ta", "site_eV": 1.79, "jump_Å": 1.7, "through": "2 N, 6 Ta", "top_eV": 3.14}, {"from": "2 N, 5 Ta", "site_eV": 2.94, "jump_Å": 3.3, "through": "1 N, 5 Ta", "rough_path's_top_eV": 3.8}, {"from": "2 N, 6 Ta", "site_eV": 3.45, "jump_Å": 0.3, "through": "1 N, 6 Ta", "top_eV": 3.71}, {"from": "1 N, 6 Ta", "site_eV": 3.66, "jump_Å": 0.3, "through": "2 N, 6 Ta", "top_eV": 3.62}, {"from": "1 N, 6 Ta", "site_eV": 3.56, "jump_Å": 1.1, "through": "7 Ta", "top_eV": 3.78}, {"from": "1 N, 7 Ta", "site_eV": 3.71, "jump_Å": 0.2, "through": "7 Ta", "top_eV": 4.12}]}}}, "cell 2": {"search": "On the potential, 220 starts, 100 shakes of the lower sites and 680 rough paths gave sites at 90 places over 1 Å apart, and 18 saddles. No saddles were found to join 10 of the paths that were refined, which count by their highest points. In its further search for the lowest site, 1032 starts had the guest in a host atom's place, and that atom in a hole beside it.", "solution_energy_eV": {"PBEsol": 0.41, "RPBE": 0.97}, "activation_energy_of_permeation_eV": {"r²SCAN": 5.02, "PBEsol": 4.7, "RPBE": 5.18}, "activation_energy_of_diffusion_eV": {"r²SCAN": 4.58, "PBEsol": 4.29, "RPBE": 4.21}, "r²SCAN": {"lowest_site": {"neighbours_Å": "Ta 2.50, Ta 2.74, Ta 2.75, N 2.87, N 2.87, Ta 2.90, Ta 2.91, Ta 2.92", "charge_e": -0.69, "cell's_moment_μB": {"with_the_guest": 0.0, "glass_alone": 0.0}, "wavenumbers_per_cm": "125, 166, 238", "partial_volume_Å³": 21.2, "estimated_change_at_a_relaxed_volume_eV": -0.32, "host's_largest_move_Å": "N 2.83", "without_the_guest": "the glass relaxes to another state, at +0.03 eV on the searches' settings", "atoms_near": "Ta -0.33 0.43 -2.44; Ta 1.09 -0.21 2.51; Ta 1.92 1.73 -0.95; N 2.36 1.14 1.16; N -2.54 1.32 -0.24; N -1.07 -0.38 2.64; N 1.74 -1.84 1.39; Ta -1.17 2.57 0.67; Ta -1.23 -2.22 1.42; Ta 2.85 -0.61 0.09; N -2.66 -1.32 0.30; N -0.27 -2.92 -0.57; Ta -2.80 0.38 1.64; N 2.27 -2.01 -1.35"}, "highest_saddle": {"neighbours_Å": "Ta 2.42, Ta 2.43, Ta 2.56, N 2.66, Ta 2.67, N 2.72, N 2.73, Ta 2.76, Ta 2.95", "charge_e": -0.76, "cell's_moment_μB": {"with_the_guest": 0.0, "glass_alone": 0.0}, "wavenumbers_per_cm": "67, 216, 313", "partial_volume_Å³": 22.5, "estimated_change_at_a_relaxed_volume_eV": -0.35, "host's_largest_move_Å": "Ta 0.85", "without_the_guest": "the glass relaxes back", "atoms_near": "Ta -1.81 1.05 -1.21; Ta 1.53 -1.68 0.85; Ta 0.54 2.17 1.24; N -2.42 -0.89 -0.64; Ta -0.82 -2.03 -1.54; N 1.28 2.29 -0.72; N 2.17 0.40 1.60; Ta 1.45 -0.66 -2.25; Ta -1.86 -1.00 2.06; N -0.72 1.01 2.71; N -0.46 -2.96 0.48; N -1.27 2.81 0.30; Ta 3.12 0.89 -0.42; N -0.65 1.93 -2.72"}, "total_energies_over_the_lowest_site's_on_the_searches'_settings_eV": {"an_even_sample_of_the_places": [["7 Ta", 2.35], ["1 N, 8 Ta", 2.67], ["3 N, 8 Ta", 4.06], ["1 N, 6 Ta", 4.34], ["1 N, 7 Ta", 3.79], ["1 N, 7 Ta", 4.77], ["7 Ta", 4.67], ["1 N, 6 Ta", 4.76], ["2 N, 7 Ta", 5.18], ["1 N, 8 Ta", 6.45]], "one_period_of_the_chain": [{"from": "2 N, 6 Ta", "site_eV": 4.98, "jump_Å": 1.7, "through": "2 N, 5 Ta", "converged_saddle_eV": 4.65}, {"from": "4 N, 6 Ta", "site_eV": 3.82, "jump_Å": 1.5, "through": "1 N, 6 Ta", "top_eV": 3.85}, {"from": "2 N, 5 Ta", "site_eV": 2.9, "jump_Å": 0.6, "through": "2 N, 6 Ta", "top_eV": 3.03}, {"from": "3 N, 7 Ta", "site_eV": 2.78, "jump_Å": 0.2, "through": "2 N, 7 Ta", "top_eV": 4.17}, {"from": "2 N, 7 Ta", "site_eV": 2.09, "jump_Å": 0.1, "through": "3 N, 7 Ta", "top_eV": 3.28}, {"from": "3 N, 7 Ta", "site_eV": 2.7, "jump_Å": 0.1, "saddle": "none on the potential"}, {"from": "3 N, 7 Ta", "site_eV": 2.32, "jump_Å": 0.1, "saddle": "none on the potential"}, {"from": "4 N, 7 Ta", "site_eV": 2.05, "jump_Å": 2.4, "through": "1 N, 7 Ta", "rough_path's_top_eV": 4.33}, {"from": "1 N, 8 Ta", "site_eV": 2.67, "jump_Å": 2.7, "through": "5 Ta", "rough_path's_top_eV": 3.85}, {"from": "1 N, 7 Ta", "site_eV": 1.82, "jump_Å": 1.7, "through": "5 Ta", "top_eV": 3.39}, {"from": "6 Ta", "site_eV": 3.32, "jump_Å": 0.3, "through": "6 Ta", "top_eV": 3.4}, {"from": "6 Ta", "site_eV": 3.46, "jump_Å": 2.9, "through": "1 N, 6 Ta", "top_eV": 4.26}, {"from": "1 N, 6 Ta", "site_eV": 3.69, "jump_Å": 0.2, "through": "1 N, 6 Ta", "top_eV": 4.55}, {"from": "1 N, 6 Ta", "site_eV": 4.42, "jump_Å": 3.2, "through": "2 N, 5 Ta", "rough_path's_top_eV": 5.05}]}}}, "cell 3": {"search": "On the potential, 220 starts, 100 shakes of the lower sites and 615 rough paths gave sites at 77 places over 1 Å apart, and 59 saddles. No saddles were found to join 32 of the paths that were refined, which count by their highest points. Of its 221 minima, 18 weren't used, as the glass there had made a move that, on the potential, also lowers it without the guest. In its further search for the lowest site, 1034 starts had the guest in a host atom's place, and that atom in a hole beside it.", "solution_energy_eV": {"PBEsol": -0.3, "RPBE": 0.34}, "activation_energy_of_permeation_eV": {"r²SCAN": 4.5, "PBEsol": 4.03, "RPBE": 4.47}, "activation_energy_of_diffusion_eV": {"r²SCAN": 4.66, "PBEsol": 4.33, "RPBE": 4.13}, "r²SCAN": {"lowest_site": {"neighbours_Å": "Ta 2.64, Ta 2.66, Ta 2.73, Ta 2.77, Ta 2.90, Ta 3.29, Ta 3.29", "charge_e": -0.79, "cell's_moment_μB": {"with_the_guest": 0.0, "glass_alone": 0.0}, "wavenumbers_per_cm": "134, 150, 190", "partial_volume_Å³": 17.9, "estimated_change_at_a_relaxed_volume_eV": -0.24, "host's_largest_move_Å": "Ta 3.77", "without_the_guest": "the glass relaxes to another state, at +0.09 eV on the searches' settings", "atoms_near": "Ta 1.73 0.38 1.97; Ta 0.02 0.45 -2.62; Ta -0.60 2.62 0.46; Ta -1.73 0.21 2.15; Ta 2.44 1.04 -1.17; N -0.33 -2.86 -1.16; N 1.86 -2.10 1.35; N -1.37 -1.98 2.07; Ta 1.30 -1.97 -2.29; Ta -1.93 -1.84 -1.93; N 1.18 3.07 -0.62"}, "highest_saddle": {"neighbours_Å": "Ta 2.47, Ta 2.51, Ta 2.52, Ta 2.56, Ta 2.58, Ta 2.76", "charge_e": -0.97, "cell's_moment_μB": {"with_the_guest": 0.0, "glass_alone": 0.0}, "wavenumbers_per_cm": "148, 240, 256", "partial_volume_Å³": 26.6, "estimated_change_at_a_relaxed_volume_eV": -0.48, "host's_largest_move_Å": "Ta 0.92", "without_the_guest": "the glass relaxes back", "atoms_near": "Ta 2.33 -0.04 -0.81; Ta 0.00 -2.51 0.01; Ta -0.28 2.50 -0.16; Ta -0.60 -0.09 2.49; Ta -2.54 -0.09 -0.44; Ta -0.69 -1.09 -2.44; N -2.11 1.86 0.65; N 2.00 2.23 -0.34; N 2.05 -2.38 -0.07; N -0.19 -2.11 2.57; Ta 2.22 1.85 1.76"}, "total_energies_over_the_lowest_site's_on_the_searches'_settings_eV": {"an_even_sample_of_the_places": [["1 N, 6 Ta", 1.43], ["2 N, 6 Ta", 1.96], ["2 N, 8 Ta", 2.86], ["1 N, 5 Ta", 3.18], ["2 N, 6 Ta", 4.01], ["5 Ta", 4.17], ["7 Ta", 4.54], ["1 N, 5 Ta", 4.64], ["2 N, 6 Ta", 5.34], ["7 Ta", 6.15]], "one_period_of_the_chain": [{"from": "1 N, 6 Ta", "site_eV": 2.48, "jump_Å": 3.2, "through": "6 Ta", "converged_saddle_eV": 4.74}, {"from": "3 N, 6 Ta", "site_eV": 3.76, "jump_Å": 0.7, "through": "3 N, 7 Ta", "top_eV": 4.44}, {"from": "4 N, 6 Ta", "site_eV": 3.63, "jump_Å": 1.5, "through": "2 N, 8 Ta", "top_eV": 4.53}, {"from": "3 N, 6 Ta", "site_eV": 4.01, "jump_Å": 0.3, "through": "4 N, 6 Ta", "top_eV": 4.01}, {"from": "1 N, 6 Ta", "site_eV": 2.81, "jump_Å": 1.9, "through": "2 N, 7 Ta", "rough_path's_top_eV": 3.8}, {"from": "2 N, 7 Ta", "site_eV": 2.63, "jump_Å": 3.3, "through": "1 N, 7 Ta", "rough_path's_top_eV": 3.6}, {"from": "2 N, 6 Ta", "site_eV": 0.97, "jump_Å": 0.8, "through": "1 N, 5 Ta", "top_eV": 4.83}, {"from": "2 N, 8 Ta", "site_eV": 2.43, "jump_Å": 1.1, "through": "3 N, 6 Ta", "rough_path's_top_eV": 4.15}, {"from": "3 N, 6 Ta", "site_eV": 3.46, "jump_Å": 3.3, "through": "2 N, 4 Ta", "converged_saddle_eV": 4.64}, {"from": "6 Ta", "site_eV": 3.11, "jump_Å": 0.0, "saddle": "none on the potential"}, {"from": "6 Ta", "site_eV": 2.93, "jump_Å": 0.1, "through": "6 Ta", "top_eV": 4.49}, {"from": "6 Ta", "site_eV": 2.45, "jump_Å": 0.5, "through": "1 N, 6 Ta", "top_eV": 4.36}, {"from": "1 N, 6 Ta", "site_eV": 3.06, "jump_Å": 2.1, "through": "1 N, 5 Ta", "top_eV": 3.69}, {"from": "2 N, 7 Ta", "site_eV": 3.06, "jump_Å": 3.7, "through": "4 Ta", "rough_path's_top_eV": 4.96}]}}}}, "doubts": ["Some of these results are doubtful; see the notes after them."], "notes_on_the_results": {"doubts": ["In cell 1, the guest at another site set off a fall of the glass's own, of 0.46 eV in r²SCAN on the searches' settings, so this cell isn't fully settled. Counted from that lower glass, the site was less deep. That glass's own saddles weren't calculated, so the activation energies are unsure by about as much as the fall.", "In cell 1, at the lowest site one of the host's N atoms has moved 4.2 Å, to another place. The search can miss lower sites of that sort, and the way to this one wasn't calculated.", "In cell 1, the motion across the highest saddle is chiefly that of the host's atoms, so the guest's own vibrations give a poor prefactor.", "In cell 2, at the lowest site one of the host's N atoms has moved 2.8 Å, to another place. The search can miss lower sites of that sort, and the way to this one wasn't calculated.", "In cell 3, at the lowest site one of the host's Ta atoms has moved 3.8 Å, to another place. The search can miss lower sites of that sort, and the way to this one wasn't calculated."]}, "run_times": ["r²SCAN relaxation of the glass alone, in VASP, 3 runs (108 atoms): 477 to 573 s each on 16 vCPUs (AMD EPYC).", "a map of the guest's sites and hops on the learned potential PET-MAD-S 1.6, 3 runs (109 atoms): 3,443 to 5,207 s each on 32 vCPUs (Intel Xeon).", "r²SCAN single points, relaxations and vibrations at the guest's sites, in VASP, 6 runs (109 atoms): 454 to 2,892 s each on 32 vCPUs (AMD EPYC, Intel Xeon).", "final r²SCAN single point without spin, in VASP, 12 runs (108 to 109 atoms): 713 to 1,468 s each on 32 vCPUs (AMD EPYC, Intel Xeon).", "final r²SCAN single point with spin, in VASP, 3 runs (108 atoms): 1,871 to 2,558 s each on 32 vCPUs (AMD EPYC).", "r²SCAN single points with and without spin, in VASP, 9 runs (108 to 109 atoms): 397 to 733 s each on 16 vCPUs (AMD EPYC, Intel Xeon).", "final PBEsol single point without spin, in VASP, 12 runs (108 to 109 atoms): 359 to 755 s each on 32 vCPUs (AMD EPYC, Intel Xeon).", "final RPBE single point without spin, in VASP, 12 runs (108 to 109 atoms): 347 to 755 s each on 32 vCPUs (AMD EPYC, Intel Xeon).", "r²SCAN relaxation of the glass with its guest taken out, in VASP, 11 runs (108 atoms): 473 to 1,418 s each on 16 vCPUs (AMD EPYC, Intel Xeon).", "r²SCAN single points, saddles and vibrations along the guest's chains of hops, in VASP, 3 runs (109 atoms): 3,471 to 17,061 s each on 32 vCPUs (AMD EPYC).", "the guest in the host's atoms' places, on the learned potential PET-MAD-S 1.6, 3 runs (109 atoms): 1,322 to 1,459 s each on 32 vCPUs (Intel Xeon).", "r²SCAN single points of the guest's gas or crystal, in VASP (2 atoms): 250 s on 16 vCPUs (Intel Xeon).", "PBEsol single points of the guest's gas or crystal, in VASP (2 atoms): 216 s on 16 vCPUs (AMD EPYC).", "RPBE single points of the guest's gas or crystal, in VASP (2 atoms): 210 s on 16 vCPUs (Intel Xeon)."]}